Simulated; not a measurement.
{"formula": "Sc3S4", "space_group": "C2/m", "property": "shifts of the vibrations at Γ with pressure", "method": {"name": "harmonic modes at Γ, from force constants by perturbation theory in r²SCAN, in cells with 2% less and more volume, with the shape and atoms relaxed", "program": "The DFT code, with our own scripts for the modes and their slopes", "known_error": "In our only test on a metal, Sb, the slope was nearly twice the measured one, while in 14 insulators without moments, half of 62 measured slopes, all under 10 cm⁻¹ per GPa, were met within 0.4."}, "notes": ["A Grüneisen parameter is −d ln ν/d ln V, and a slope is that times the frequency over the bulk modulus, both at zero pressure and 0 K.", "In our tests, two codes' Grüneisen parameters differed by up to 0.15 for lines above 170 cm⁻¹, and mostly by up to 0.4 for those from 90 to 150, and none under 90 was compared. For a line near 90 cm⁻¹ that pressure softens fast, they were −5.9 and −4.4.", "In our tests on 20 non-magnetic metals in r²SCAN, 1.5 times the k-points along each axis changed the highest line's Grüneisen parameter by 3% or less in 18, and by 10 and 14% in the other two.", "The cell's angles change too, so the axes' changes needn't add up to the volume's.", "The k-points can move a metal's low modes far: in our tests a denser mesh raised one by half in one metal, and made a large imaginary one real in another."], "caution": "Some of these results are doubtful; see the notes after them.", "structure": {"cell": {"a": 12.216, "b": 3.68, "c": 6.402, "beta": 101.36}, "sites": [["Sc", "2a", 0, 0, 0], ["Sc", "4i", 0.245, 0, 0.742], ["S", "4i", 0.1302, 0, 0.3652], ["S", "4i", 0.3754, 0, 0.1214]], "relaxed_in": "r²SCAN", "starting_structure": "a guess, made by putting other elements into another crystal's structure, and relaxing or resizing it with learned potentials"}, "values": {"highest_mode_slope_cm-1_per_GPa": 5.8, "highest_mode_gruneisen_parameter": 1.16, "least_gruneisen_parameter_of_modes_from_50_cm-1": 0.54, "modes": [{"frequency_cm-1": 147, "symmetry": "Ag", "allowed_in": "Raman", "gruneisen_parameter": 1.3, "slope_cm-1_per_GPa": 2.7, "kinetic_energy_and_motion": "Sc 67%, S 33%"}, {"frequency_cm-1": 149, "symmetry": "Bg", "allowed_in": "Raman", "gruneisen_parameter": 0.9, "slope_cm-1_per_GPa": 2.0, "kinetic_energy_and_motion": "Sc 59%, S 41%"}, {"frequency_cm-1": 170, "symmetry": "Au", "allowed_in": "infrared", "gruneisen_parameter": 1.65, "slope_cm-1_per_GPa": 4.0, "kinetic_energy_and_motion": "Sc 78%, S 22%"}, {"frequency_cm-1": 189, "symmetry": "Ag", "allowed_in": "Raman", "gruneisen_parameter": 0.54, "slope_cm-1_per_GPa": 1.5, "kinetic_energy_and_motion": "S 66%, Sc 34%"}, {"frequency_cm-1": 192, "symmetry": "Bu", "allowed_in": "infrared", "gruneisen_parameter": 1.62, "slope_cm-1_per_GPa": 4.5, "kinetic_energy_and_motion": "Sc 91%"}, {"frequency_cm-1": 221, "symmetry": "Bu", "allowed_in": "infrared", "gruneisen_parameter": 1.21, "slope_cm-1_per_GPa": 3.9, "kinetic_energy_and_motion": "Sc 65%, S 35%"}, {"frequency_cm-1": 241, "symmetry": "Bg", "allowed_in": "Raman", "gruneisen_parameter": 0.93, "slope_cm-1_per_GPa": 3.2, "kinetic_energy_and_motion": "S 76%, Sc 24%"}, {"frequency_cm-1": 243, "symmetry": "Bu", "allowed_in": "infrared", "gruneisen_parameter": 1.25, "slope_cm-1_per_GPa": 4.4, "kinetic_energy_and_motion": "S 82%, Sc 18%"}, {"frequency_cm-1": 249, "symmetry": "Au", "allowed_in": "infrared", "gruneisen_parameter": 0.97, "slope_cm-1_per_GPa": 3.5, "kinetic_energy_and_motion": "S 68%, Sc 32%"}, {"frequency_cm-1": 258, "symmetry": "Ag", "allowed_in": "Raman", "gruneisen_parameter": 1.42, "slope_cm-1_per_GPa": 5.3, "kinetic_energy_and_motion": "S 60%, Sc 40%"}, {"frequency_cm-1": 285, "symmetry": "Bg", "allowed_in": "Raman", "gruneisen_parameter": 1.67, "slope_cm-1_per_GPa": 6.9, "kinetic_energy_and_motion": "S 83%, Sc 17%; stretches Sc–S"}, {"frequency_cm-1": 291, "symmetry": "Ag", "allowed_in": "Raman", "gruneisen_parameter": 0.98, "slope_cm-1_per_GPa": 4.1, "kinetic_energy_and_motion": "S 85%"}, {"frequency_cm-1": 302, "symmetry": "Au", "allowed_in": "infrared", "gruneisen_parameter": 1.84, "slope_cm-1_per_GPa": 8.0, "kinetic_energy_and_motion": "S 61%, Sc 39%; stretches Sc–S"}, {"frequency_cm-1": 312, "symmetry": "Ag", "allowed_in": "Raman", "gruneisen_parameter": 1.38, "slope_cm-1_per_GPa": 6.2, "kinetic_energy_and_motion": "S 57%, Sc 43%; stretches Sc–S"}, {"frequency_cm-1": 314, "symmetry": "Bu", "allowed_in": "infrared", "gruneisen_parameter": 1.21, "slope_cm-1_per_GPa": 5.5, "kinetic_energy_and_motion": "S 61%, Sc 39%"}, {"frequency_cm-1": 317, "symmetry": "Bu", "allowed_in": "infrared", "gruneisen_parameter": 1.77, "slope_cm-1_per_GPa": 8.1, "kinetic_energy_and_motion": "S 58%, Sc 42%; stretches Sc–S"}, {"frequency_cm-1": 339, "symmetry": "Bu", "allowed_in": "infrared", "gruneisen_parameter": 1.37, "slope_cm-1_per_GPa": 6.7, "kinetic_energy_and_motion": "S 57%, Sc 43%; stretches Sc–S"}, {"frequency_cm-1": 348, "symmetry": "Ag", "allowed_in": "Raman", "gruneisen_parameter": 1.16, "slope_cm-1_per_GPa": 5.8, "kinetic_energy_and_motion": "S 98%; stretches Sc–S"}], "bulk_modulus_GPa": 69, "percent_change_of_axes_for_1_percent_of_volume": {"a": 0.38, "b": 0.27, "c": 0.38}}, "ground_state": {"method": "r²SCAN", "program": "dft", "energy_above_hull_meV_per_atom": 0, "magnetic_order": "none"}, "notes_on_the_results": {"notes": ["If it's really a metal, free electrons largely hide the infrared lines.", "A separate calculation of its harmonic spectrum, by frozen waves, found no imaginary mode at its own wavevectors."]}, "run_times": {"this_property": ["r²SCAN relaxation in a fixed cell, 7 runs (7 atoms, 640 k-points): from 10 s (1 step) to 33 s (4 steps) on 16 vCPUs (Intel Xeon), summing to 2.6 min.", "r²SCAN DFPT Γ-point phonons with their ground state, 3 runs (7 atoms, 640 k-points): 13 to 14 min each on 16 vCPUs (Intel Xeon), summing to 41 min.", "Together these used 12 vCPU-hours."]}}